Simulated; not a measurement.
{"formula": "InSe", "space_group": "Pnnm", "property": "surface energy and band edges", "of": {"face": "(1 1 0)", "termination": "Se, with Se at 1.27 Å beneath it as cut"}, "method": {"name": "r²SCAN+rVV10 on a slab", "program": "dft"}, "notes": ["The cut isn't flat, but goes round some atoms.", "The cut breaks 4.0 In–Se (2.64 Å) bonds per nm², for the two new faces together.", "The slab is bare and stoichiometric. A learned potential (PET-OMat) chose its cut and starting positions, from which r²SCAN+rVV10 relaxed it, with its middle held."], "caution": "Some of these results are doubtful; see the notes after them.", "structure": {"cell": {"a": 4.604, "b": 11.074, "c": 4.125}, "sites": [["In", "4g", 0.114, 0.1176, 0], ["Se", "4g", 0.016, 0.6497, 0]], "relaxed_in": "r²SCAN+rVV10", "starting_structure": "a calculated one from the Alexandria database", "slab": {"atoms": 40, "thickness_A": 21.3, "surface_cell": {"a": 4.13, "b": 11.99, "gamma": 90.0}}}, "values": {"surface_energy_J_per_m2": null, "ionisation_energy_eV": null, "electron_affinity_eV": null}, "ground_state": {"method": "r²SCAN+rVV10", "program": "dft", "energy_above_hull_meV_per_atom": 16, "magnetic_order": "none"}, "notes_on_the_results": {"notes": ["More than 3.5 Å below the face, neighbouring atoms move 0.5 Å against each other as the slab relaxes, so it may no longer be a piece of this crystal. So its figures are unreliable, and none is given as a value.", "The remaining notes are on the crystal's structure and ground state.", "The crystal lies 16 meV per atom above another structure of this formula, one from the Materials Project in space group R3m.", "At its size, the gap in r²SCAN+rVV10 is typically 20 to 40% too narrow, by our tests, and can be under half the real one."], "on_the_method": {"known_error": "None applies, since it gives no value."}}, "run_times": {"this_property": ["The learned potential PET-OMat, first guess at the structure, which DFT may not use (8 atoms): 8 s on 4 vCPUs (AMD EPYC).", "The learned potential PET-OMat, screening and relaxations of candidate slabs, 3 runs (at most 128 atoms): from 33 s (1 face) to 4.8 min (13 faces) on 16 vCPUs (AMD EPYC), summing to 6.7 min.", "r²SCAN+rVV10 relaxation in a fixed cell, 8 runs (cell with vacuum): from 15 s (16 atoms, 16 k-points, 6 steps) to 63 s (40 atoms, 8 k-points, 7 steps) on 16 vCPUs, summing to 4.8 min.", "r²SCAN+rVV10 single point, 11 runs: from 8 s (8 atoms, 75 k-points) to 72 s (24 atoms, 25 k-points, cell with vacuum) on 4 vCPUs (Intel Xeon), summing to 6.2 min.", "r²SCAN+rVV10 single point, 5 runs (cell with vacuum): from 11 s (24 atoms, 10 k-points) to 27 s (40 atoms, 21 k-points) on 16 vCPUs (AMD EPYC), summing to 95 s.", "r²SCAN+rVV10 single point with band energies, 4 runs (cell with vacuum): from 29 s (24 atoms, 25 k-points, bands at 33 k-points) to 2.4 min (40 atoms, 21 k-points, bands at 21 k-points) on 16 vCPUs, summing to 6.2 min.", "r²SCAN+rVV10 single point with band energies, 2 runs (8 atoms, bands at 1 k-point): 9 s (36 k-points) and 11 s (72 k-points) on 4 vCPUs (Intel Xeon).", "HSE06 single point with band energies (8 atoms, 72 k-points, bands at 7 k-points): 22 s on 16 vCPUs (Intel Xeon).", "HSE06 single point, 3 runs (cell with vacuum): from 13 s (16 atoms, 9 k-points) to 85 s (24 atoms, 8 k-points) on 16 vCPUs, summing to 3.0 min.", "Together these used 6.5 vCPU-hours.", "These runs were for 4 cuts of its faces together."]}}